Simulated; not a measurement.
{"formula": "Cr5B3", "space_group": "I4/mcm", "property": "relaxed structure and ground state", "method": {"name": "HSEsol", "program": "dft", "in_general": "The crystal is relaxed with density functional theory in a plane-wave PAW code, using HSEsol, a hybrid of PBEsol with a quarter of exact exchange at short range, with spin. DFT starts from a learned potential's guess (PET-MAD or PET-OMat) where that lies near the starting structure, and from the starting structure too where the guess goes far. A few collinear magnetic orders are tried wherever a moment survives, and the relaxation keeps the starting symmetry unless such an order lowers it. All this is at 0 K, for perfectly ordered crystals, without zero-point energy, spin–orbit coupling, a Hubbard U or long-range dispersion forces. Here r²SCAN relaxes each crystal first and searches its magnetic orders. HSEsol then relaxes it again on a coarser k-mesh, and its energy is corrected to the usual mesh by the change that r²SCAN shows between the two. In HSE06, where we tested it, that leaves an error of about 2 meV per atom in an insulator, and up to 20 in a metal. Where both functionals give a crystal no moments and a gap of over 0.15 eV, and r²SCAN shows that the coarser mesh displaces its structure, that is corrected in the same way.", "caveats": ["In a magnetic alloy or element, HSEsol has several states of the d orbitals, and one of lower symmetry may lie below this one. In our tests in HSE06 one did in four of eight such metals, by 0.04 to 0.21 eV per atom.", "HSEsol keeps HSE06's screening length, which HSE06's authors chose partly by its agreement with 13 solids' measured band gaps."]}, "notes": ["In a magnetic alloy or element, HSEsol has several states of the d orbitals, and one of lower symmetry may lie below this one. In our tests in HSE06 one did in four of eight such metals, by 0.04 to 0.21 eV per atom.", "HSEsol began from r²SCAN's result, and ran on a coarser k-mesh. Its energy is corrected to the usual mesh by the change that r²SCAN shows between the two, which in a metal leaves it uncertain by 5 to 20 meV per atom."], "values": {"volume_Å3_per_atom": 9.06, "density_g_per_cm3": 6.7, "formation_energy_eV_per_atom": 0.028, "band_gap_eV": 0.0, "magnetic_order": "ferrimagnetic", "net_spin_moment_μB_per_formula_unit": 2.92, "largest_atomic_spin_moment_μB": 1.57}, "structure": {"cell": {"a": 5.405, "c": 9.926}, "sites": [["Cr", "4c", 0, 0, 0], ["Cr", "16l", 0.1734, 0.6734, 0.1435], ["B", "4a", 0, 0, 0.25], ["B", "8h", 0.3841, 0.8841, 0]], "relaxed_in": "HSEsol", "starting_structure": "a calculated one from the Materials Project", "before_relaxation": {"space_group": "I4/mcm", "cell": {"a": 5.41, "c": 9.864}, "sites": [["Cr", "4c", 0, 0, 0], ["Cr", "16l", 0.1711, 0.6711, 0.146], ["B", "4a", 0, 0, 0.25], ["B", "8h", 0.3819, 0.8819, 0]]}}, "notes_on_the_results": {"notes": ["Relaxed Cr₅B₃: space group I4/mcm, 16 atoms in the primitive cell, 9.06 Å³ per atom, 6.70 g/cm³", "Neighbours: Cr1 has 6 B (4 at 2.17 and 2 at 2.48 Å) and 8 Cr at 2.45 Å [CrB₆ octahedron, uneven bonds]. Cr2 has 5 B (2 at 2.14, 1 at 2.15 and 2 at 2.26 Å) and 11 Cr at 2.42 to 2.85 Å. B1 has 10 Cr (8 at 2.26 and 2 at 2.48 Å). B2 has 1 B at 1.77 Å and 8 Cr (4 at 2.14, 2 at 2.15 and 2 at 2.17 Å).", "Formation energy: 0.028 eV per atom, from antiferromagnetic bcc Cr (space group Im-3m) and α-rhombohedral B (space group R-3m).", "Magnetism: ferrimagnetic, with a net moment of 2.92 μB per formula unit (μ₀M = 0.470 T). Spins are parallel out to 2.42 Å, and opposed in all of the Cr1–Cr2 pairs at 2.45 Å and in none of the Cr2–Cr2 pairs at 2.65 Å. The moments within atomic spheres, whose radii are about 0.4 of each atom's shortest bond and so grow with it, are Cr1 −1.57, Cr2 1.16, B1 −0.12, B2 −0.08 μB. r²SCAN gives smaller moments or none. These came from a start with parallel high spins in HSEsol, which ended 56 meV per atom below its run from r²SCAN's state, before any atom moved. Opposed spins of that size weren't tried, so they may lie lower.", "r²SCAN had relaxed the crystal to 9.02 Å³ per atom.", "Band gap (HSEsol): none, so it is a metal."]}, "run_times": {"this_calculation": ["The learned potential PET-OMat, first guess at the structure, which DFT may not use (16 atoms): 9 s on 4 vCPUs (AMD EPYC).", "r²SCAN single point, 22 runs: from 4 s (16 atoms, 75 k-points) to 1.7 min (32 atoms, 128 k-points, spin-polarised, light settings) on 4 vCPUs, summing to 9.7 min.", "r²SCAN single point, 8 runs (spin-polarised): from 11 s to 55 s (both of those: 32 atoms, 128 k-points, light settings) on 16 vCPUs, summing to 2.8 min.", "r²SCAN single point (16 atoms, 245 k-points, spin-polarised, light settings): 3 s on one H100 GPU.", "r²SCAN relaxation, 3 runs (16 atoms, 245 k-points, spin-polarised): from 36 s (6 steps) to 62 s (9 steps) on 16 vCPUs (AMD EPYC), summing to 2.6 min.", "r²SCAN relaxation, 3 runs (16 atoms, 245 k-points, spin-polarised): from 27 s (6 steps) to 95 s (8 steps) on 4 vCPUs, summing to 3.2 min.", "r²SCAN single point, 2 runs (16 atoms, 200 k-points, spin-polarised, light settings): 40 to 83 s each on 4 vCPUs (AMD EPYC).", "r²SCAN single point (16 atoms, 200 k-points, spin-polarised, light settings): 39 s on 16 vCPUs (Intel Xeon 6975P-C).", "HSEsol single point, 3 runs (16 atoms, 75 k-points): from 1.8 min to 10 min (spin-polarised) on 16 vCPUs, summing to 18 min.", "HSEsol relaxation, 2 runs (16 atoms, 75 k-points): 3.5 min (5 steps) and 7.7 min (spin-polarised, 6 steps) on 16 vCPUs.", "Together these used 10 vCPU-hours and 3 s of an H100."]}}